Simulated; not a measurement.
{"formula": "FePd6Ag", "space_group": "P4/mmm", "property": "relaxed structure and formation energy", "method": {"name": "r²SCAN", "program": "dft", "known_error": "On magnetic metals in our tests, it missed measured formation enthalpies by 0.08 eV per atom and volumes by 2% on average. Its competing phases and elements may have used any of our builds. Put on one zero, their energies agreed within 0.13 meV per atom in nine of ten, but about one magnetic run in fifty ended in another state."}, "notes": ["A learned potential took the relaxation's first steps, and DFT finished it. No distortion of lower symmetry was looked for, except any that an order of spins or orbitals brings, so the crystal may be unstable against one.", "The hull is built from a list of measured and predicted phases of these elements, in the same method. Most of those were relaxed by a learned potential and then loosely by DFT, which in a few left the potential's cell as it was.", "In our tests the cohesive energies of 22 transition metals missed by 0.4 eV per atom on average, and a compound carries its elements' errors in proportion.", "The states at the Fermi level are averaged over about 0.1 eV.", "A label such as Pd1 counts that element's sites, in the structure's order.", "The formation energy is relative to ferromagnetic bcc Fe, fcc Pd (ferromagnetic in r²SCAN, unlike the real metal; the moments lower that metal by about 10 meV per Pd atom) and fcc Ag.", "Our list of phases has no other structure of this formula, so none was compared.", "r²SCAN puts the magnetic metals Cr, Fe and Co too low in energy beside many of their compounds, so one that has been made can seem unstable, most of all where that element is among its competing phases. In our tests, the formation energies of CoSb, Co₂P, Zr₂Co, HfCo₂, FeGe, FeSi and Cr₃Si lay about 0.1 to 0.2 eV per atom above measured ones, but those of Pt's alloys with Cr or Fe (CrPt₃, FePt, FePt₃ and Fe₃Pt) lay about as far below.", "r²SCAN can give a metal moments that are too large, or that the real one lacks, and can choose the wrong order."], "values": {"formation_energy_eV_per_atom": -0.099, "energy_above_hull_meV_per_atom": 21, "cohesive_energy_eV_per_atom": 4.12, "band_gap_eV": 0.0, "states_at_fermi_level_per_eV_per_atom": 0.8, "unenhanced_sommerfeld_coefficient_mJ_per_K2_per_mol_of_atoms": 1.88, "density_g_per_cm3": 11.16, "volume_Å3_per_atom": 14.92, "magnetic_order": "ferromagnetic", "kind_of_order_is_decided_in_this_method": true, "net_moment_μB_per_formula_unit": 5.23, "dimensions_of_bonding": 3, "is_polar": false, "nearest_neighbours_Å": {"Fe–Pd": 2.7, "Pd–Pd": 2.7, "Pd–Ag": 2.77}, "neighbours": {"Fe": "12 Pd (8 at 2.70 and 4 at 2.77 Å) [cuboctahedron]", "Pd1": "8 Pd at 2.70 Å and 4 Fe at 2.77 Å [cuboctahedron]", "Pd2": "4 Ag at 2.77 Å and 8 Pd at 2.82 Å [cuboctahedron]", "Pd3": "2 Fe at 2.70 Å, 8 Pd (2 at 2.70, 4 at 2.77 and 2 at 2.82 Å) and 2 Ag at 2.82 Å [cuboctahedron]", "Ag": "12 Pd (4 at 2.77 and 8 at 2.82 Å) [cuboctahedron]"}, "shortest_distances_of_other_pairs_Å": {"Fe–Ag": 3.89, "Fe–Fe": 3.92, "Ag–Ag": 3.92}, "lowest_mixture_of_other_formulas": [{"formula": "FePd5", "space_group": "Cmmm", "share_of_atoms": 0.75, "formation_energy_eV_per_atom": -0.135, "structure_is_from": "Alexandria"}, {"formula": "PdAg", "space_group": "R-3m", "share_of_atoms": 0.25, "formation_energy_eV_per_atom": -0.076, "structure_is_from": "the Materials Project"}], "energy_above_that_mixture_meV_per_atom": 21}, "structure": {"cell": {"a": 3.917, "c": 7.78}, "sites": [["Fe", "1a", 0, 0, 0], ["Pd", "1c", 0.5, 0.5, 0], ["Pd", "1d", 0.5, 0.5, 0.5], ["Pd", "4i", 0, 0.5, 0.2383], ["Ag", "1b", 0, 0, 0.5]], "relaxed_in": "r²SCAN", "before_relaxation": {"source": "a calculated one from the Alexandria database", "space_group": "P4/mmm", "cell": {"a": 3.952, "c": 7.843}, "sites": [["Fe", "1a", 0, 0, 0], ["Pd", "1c", 0.5, 0.5, 0], ["Pd", "1d", 0.5, 0.5, 0.5], ["Pd", "4i", 0, 0.5, 0.2386], ["Ag", "1b", 0, 0, 0.5]]}}, "run_times": {"relaxation_and_ground_state": ["The learned potential PET-OMat, first guess at the structure, which DFT may not use (8 atoms): 9 s on 4 vCPUs (AMD EPYC).", "r²SCAN single point, 12 runs: from 12 s (8 atoms, 64 k-points, spin-polarised) to 48 s (16 atoms, 200 k-points, spin-polarised, light settings) on 4 vCPUs (AMD EPYC), summing to 5.0 min.", "r²SCAN single point, 4 runs (spin-polarised): from 14 s (16 atoms, 192 k-points, light settings) to 44 s (32 atoms, 96 k-points, light settings) on 16 vCPUs (AMD EPYC), summing to 97 s.", "r²SCAN relaxation, 3 runs (spin-polarised): from 10 s (8 atoms, 294 k-points, 5 steps) to 21 s (16 atoms, 196 k-points, 4 steps) on 16 vCPUs (AMD EPYC), summing to 48 s.", "r²SCAN single point with band energies (8 atoms, 784 k-points, bands at 186 k-points, spin-polarised): 18 s on 16 vCPUs (AMD EPYC).", "Together these used 64 vCPU-minutes."]}}